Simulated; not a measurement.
{"formula": "Bi2TeS2", "space_group": "R3m", "property": "Raman spectrum", "method": {"name": "harmonic modes at Γ, from force constants by displacements in r²SCAN+rVV10, and Born charges and Raman tensors by perturbation theory in r²SCAN, with Placzek's formula for a powder's areas at 532 nm and 300 K, off resonance", "program": "The DFT code, with our own scripts for the modes, their symmetries and their areas", "known_error": "In our tests on 40 insulators, half of 110 measured Raman lines were met within 1.4%, and nine in ten within 7%; the line of largest area was the one that is measured strongest in 8 of 10 crystals (whose spectra we took from memory), and no efficiency was set against a measured one."}, "notes": ["Strongest means of largest area. Widths aren't calculated, and a narrow line may stand taller.", "Only a few kinds of bond are examined in naming a mode's motion, so it may also stretch others.", "Polar modes are given at their transverse frequencies, with only the Raman area that is scattered within about 15 cm⁻¹ of those. Their longitudinal and oblique waves scatter at other frequencies, and are left out of the lines, the total and the shares.", "The vibrations are calculated without spin–orbit coupling, which can shift them with such heavy atoms.", "The remaining notes are on the crystal's structure and ground state.", "The ground state's two gaps alone don't show whether spin–orbit coupling has inverted the bands.", "Without spin–orbit coupling, the gap in r²SCAN+rVV10 of a compound of Pb, Bi or Po can be far wider than the real one, as it is in PbTe and Bi₂Te₃.", "With spin–orbit coupling a gap in r²SCAN+rVV10 is usually too narrow, unless the bands are inverted, so it needn't be nearer the real one than the gap without."], "caution": "Some of these results are doubtful; see the notes after them.", "structure": {"cell": {"a": 4.135, "c": 29.173}, "sites": [["Bi", "3a", 0, 0, 0], ["Bi", "3a", 0, 0, 0.2097], ["Te", "3a", 0, 0, 0.3957], ["S", "3a", 0, 0, 0.6035], ["S", "3a", 0, 0, 0.829]], "relaxed_in": "r²SCAN+rVV10", "starting_structure": "a calculated one, made by putting other elements into a structure from the Materials Project or the Crystallography Open Database and relaxing it with the learned potential PET-OMat"}, "values": {"lines_allowed_by_symmetry": 8, "strongest_line_cm-1": 244, "strongest_line_percent_of_area": 23, "strongest_line_efficiency_1e-9_per_cm_per_sr": 30000, "total_efficiency_1e-9_per_cm_per_sr": 130000, "lines": [{"frequency_cm-1": 37, "symmetry": "E", "area_percent_of_strongest": null, "kinetic_energy_and_motion": "Bi 84%"}, {"frequency_cm-1": 72, "symmetry": "A1", "area_percent_of_strongest": 70, "kinetic_energy_and_motion": "Bi 72%, Te 20%"}, {"frequency_cm-1": 91, "symmetry": "E", "area_percent_of_strongest": 46, "kinetic_energy_and_motion": "S 39%, Bi 34%, Te 27%"}, {"frequency_cm-1": 135, "symmetry": "E", "area_percent_of_strongest": 70, "kinetic_energy_and_motion": "S 50%, Te 38%"}, {"frequency_cm-1": 166, "symmetry": "A1", "area_percent_of_strongest": 70, "kinetic_energy_and_motion": "Te 59%, Bi 40%"}, {"frequency_cm-1": 211, "symmetry": "A1", "area_percent_of_strongest": 10, "kinetic_energy_and_motion": "S 85%, Bi 15%; stretches Bi–S"}, {"frequency_cm-1": 213, "symmetry": "E", "area_percent_of_strongest": 63, "kinetic_energy_and_motion": "S 98%; stretches Bi–S"}, {"frequency_cm-1": 244, "symmetry": "A1", "area_percent_of_strongest": 100, "kinetic_energy_and_motion": "S 95%; stretches Bi–S"}], "optical_modes_by_where_symmetry_allows_them": {"Raman and infrared": "4A1 + 4E"}, "mean_electronic_permittivity": 14.99}, "ground_state": {"method": "r²SCAN+rVV10", "program": "dft", "energy_above_hull_meV_per_atom": 21, "magnetic_order": "none"}, "notes_on_the_results": {"notes": ["Its lines under 50 cm⁻¹ aren't counted among the strongest, in the shares or in the efficiencies. They lie close to the laser's own line, and their areas go nearly as the inverse square of an unsure frequency. As calculated, and in percent of the strongest line above 50 cm⁻¹, the area is 68 at 37 cm⁻¹.", "The line at 72 cm⁻¹ is 70% as strong as the strongest, so the calculation's error could make them change places.", "In the vibration at 244 cm⁻¹, with the largest move of an atom taken as 0.1 Å, the first-order changes of length include −0.04 to +0.05 Å for Bi–S (2.76 to 3.02 Å long, and changing most at 2.76).", "For the three strongest lines above 50 cm⁻¹, the sites with at least 15% of the kinetic energy are: S2 (66%) and S1 (28%) in the A1 line at 244 cm⁻¹; Bi2 (47%), Bi1 (24%) and Te (20%) in the A1 line at 72 cm⁻¹; Te (59%) and Bi1 (40%) in the A1 line at 166 cm⁻¹. An element's sites are numbered in the structure's order.", "With a least direct gap of only 0.94 eV in r²SCAN+rVV10, the Raman strengths are rough, and in our test a gap of 1.2 eV gave ZnO the wrong strongest line. They grow fast as a gap narrows, so any error in the gap shows in them, and a laser of 2.33 eV that is near the real gap, or above it, gives other strengths, by resonance.", "A separate calculation of its harmonic spectrum, by frozen waves, found no imaginary mode at its own wavevectors."]}, "run_times": {"this_property": ["r²SCAN+rVV10 finite-difference Γ-point phonons with their ground state (5 atoms, 200 k-points): 25 s on 16 vCPUs (AMD EPYC).", "r²SCAN DFPT permittivity and Born charges with their ground state (5 atoms, 200 k-points, 675-point k-mesh for the density and further k-points of its own for the field's response): 26 s on 16 vCPUs (AMD EPYC).", "r²SCAN DFPT Raman tensors and χ⁽²⁾ with their ground state (5 atoms, 6×6×6 k-mesh, 15×15×15 k-mesh for the density and further k-points of its own for the field's response): 11 min on 16 vCPUs (Intel Xeon).", "Together these used 3.1 vCPU-hours."]}}